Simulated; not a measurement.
{"formula": "RbCaSbCl6", "space_group": "P312", "property": "refractive index and optical absorption", "method": {"name": "r²SCAN with spin–orbit coupling, by independent particles, with the shift that would give HSE06's gap without the coupling, and without excitons, local fields or phonons", "program": "dft", "known_error": "In our tests it missed 15 measured gaps of compounds of Tl, Pb or Bi by 0.4 eV on average, mostly too low, and eight refractive indices were 4% too high."}, "notes": ["Each transition is smeared by 0.1 eV, which limits how well an onset is placed.", "The onsets rest on HSE06's gap, which is too narrow in such halides, and leave out excitons, which lower a real edge and so take back part of that error. In our tests on five, that gap lay from 1.5 eV under the measured edge of absorption to 0.3 above it.", "The remaining notes are on the crystal's structure and ground state.", "The gap of a halide in r²SCAN+rVV10 is typically 25 to 35% too narrow, by our tests.", "With spin–orbit coupling a gap in r²SCAN+rVV10 is usually too narrow, so it needn't be nearer the real one than the gap without."], "structure": {"cell": {"a": 7.045, "c": 6.826}, "sites": [["Rb", "1a", 0, 0, 0], ["Ca", "1d", "1/3", "2/3", 0.5], ["Sb", "1f", "2/3", "1/3", 0.5], ["Cl", "6l", 0.3777, 0.0069, 0.7244]], "relaxed_in": "r²SCAN+rVV10", "starting_structure": "a calculated one from the Alexandria database"}, "values": {"refractive_index_at_long_wavelengths": 1.81, "electronic_permittivity": 3.26, "refractive_index_at_589_nm": 1.87, "refractive_index_at_589_nm_by_polarisation": {"across c": 1.88, "along c": 1.85}, "birefringence_at_long_wavelengths": 0.022, "birefringence_at_589_nm": 0.027, "abbe_number": 18, "onset_of_direct_absorption_at_1_per_μm_eV": 4.06, "onset_above_band_gap_eV": 0.0, "onset_of_direct_absorption_at_10_per_μm_eV": 4.17, "direct_absorption_at_589_nm_per_μm": 0, "efficiency_of_an_ideal_solar_cell_0.5_μm_thick_by_direct_absorption_percent": 0.0}, "ground_state": {"method": "r²SCAN+rVV10", "program": "dft", "energy_above_hull_meV_per_atom": 42, "magnetic_order": "none"}, "notes_on_the_results": {"notes": ["Every transition is moved up by 0.55 eV, which without the coupling would make the least direct gap 4.36 eV, as in HSE06. The coupling narrows r²SCAN's least direct gap by 0.31 eV, to 3.51 eV, which the shift makes 4.06 eV. It narrows r²SCAN's band gap by 0.31 eV, and the same change turns the 4.36 eV in HSE06 into 4.06 eV.", "Up to 11 eV, the mean ε₂, smoothed by 0.1 eV, has 7 peaks, of which the lowest in energy and the most prominent are 3.4 at 4.4 eV, 5.3 at 5.0 eV, 5.1 at 6.6 eV and 4.7 at 7.1 eV.", "Without the coupling, by the same functional and shift, absorption would reach 1 per μm at 4.36 eV, which is at its band gap of 4.36 eV; the index at 589 nm would be 1.86; the Abbe number would be 18.4; a film's efficiency would be 0.0%."]}, "run_times": {"this_property": ["r²SCAN single point, 2 runs (9 atoms): 6 s (4×4×4 k-mesh) and 8 s (150 k-points) on 4 vCPUs (AMD EPYC).", "r²SCAN single point with band energies, 2 runs (9 atoms, 4×4×4 k-mesh): 7 s (bands at 8 k-points) and 10 s (bands at 35 k-points) on 4 vCPUs (AMD EPYC).", "HSE06 single point with band energies (9 atoms, 3×3×3 k-mesh, bands at 4 k-points): 16 s on 16 vCPUs (AMD EPYC).", "r²SCAN+SOC single point with band energies (9 atoms, 4×4×4 k-mesh, with a search for the band edges over many further k-points): 11 s on 16 vCPUs (AMD EPYC).", "r²SCAN+SOC single point with independent-particle optics (9 atoms, 4×4×4 k-mesh, 16×16×16 k-mesh for the optics, 188 bands): 4.8 min on 16 vCPUs (AMD EPYC).", "r²SCAN single point with independent-particle optics (9 atoms, 4×4×4 k-mesh, 16×16×16 k-mesh for the optics, 94 bands): 50 s on 16 vCPUs (AMD EPYC).", "r²SCAN single point with independent-particle optics (9 atoms, 4×4×4 k-mesh, 94 bands, k·p interpolation between the k-points): 84 s on 4 vCPUs (Intel Xeon).", "Together these used 1.7 vCPU-hours."]}}